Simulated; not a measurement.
{"film": "amorphous In–Zn oxide (In:Zn = 1:2)", "defect": "an oxygen vacancy", "method": "Plane-wave PAW DFT in VASP 6.6.1, with the potentials In_d, Ga_d_GW, Zn, O and H, at 450 eV, in a periodic amorphous cell of about 72 metal atoms, made self-consistent at the one k-point (¼, ¼, ¼). Each run begins with a rough one in PBEsol, which in a charged cell gives a BRMIX warning, as it starts from neutral atoms. Every run is a single point at a structure that r²SCAN relaxed in our DFT code, in a cell that a learned potential had quenched. A defect's structure is a minimum from a search about one site. It needn't be the lowest there, nor its charge the stable one. The cell has one defect for about 100 O, and a uniform background cancels any charge. Its O are matched to the perfect film's by the least movement, which also names any vacant site, and a distance from the defect is from the nearest of that site and its H. r²SCAN and LAK are meta-GGAs, and HSE06 is a screened hybrid. A hyperfine coupling, as ESR or ENDOR sees it, is between the cell's one unpaired electron and a nucleus, with the atoms at rest, scalar relativity and no spin–orbit coupling. It has an isotropic (Fermi contact) part and a dipolar one, and its principal values include both. The core's polarisation is included for O, and left out for the metals. The nuclear g-factors are 5.586 for ¹H, −0.758 for ¹⁷O, 1.231 for ¹¹⁵In, 1.344 for ⁶⁹Ga and 0.350 for ⁶⁷Zn, from PySCF's table. An atom's spin is that within its own sphere, so the atoms' spins add up to less than one, and H's small sphere holds only about 37% of a neutral H atom's. The spread is the share of the atoms over which the spin lies, by the participation ratio of their spins' sizes. The pattern's standard deviation is that in field of all the ESR lines together, resolved splittings included, from the couplings of all the cell's In, Ga and H, taken as those isotopes, over all directions, at a g of 2 and in a much greater field. It isn't one line's width, and where one nucleus gives most of it, ESR may see separate lines. In, Ga and Zn count as bonded to O within 2.65, 2.35 and 2.5 Å, and to H within 2.45, 2.2 and 2.25, and H to O within 1.3.", "film's_making": "The film is modelled by 7 cubic, periodic and stoichiometric cells of 156 atoms, with no surface and no hydrogen of their own. A learned potential cooled each from a melt, at 10 K/ps from 1,900 to 700 K, at no pressure. 1 more of this film's cells was dropped for beginning to crystallise. r²SCAN relaxed the cells to zero pressure, though a cube keeps a shear stress of about 1 GPa, and aged them: it put a vacancy (neutral, and +2) or a proton at each O, or a hydride beside each metal atom, relaxed, undid that and relaxed again, and kept any form that was over 0.04 eV lower with no O–O or metal–metal bond. A wider search can still find lower ones. A sputtered or ALD film isn't made so, and its structure may differ.", "known_errors": "Such a form is almost never the stable one, and many sites have none. Of about 2,100, 99% lay over the mean of the two neighbouring charges in HSE06, and a neutral H atom by 1.7 to 3.2 eV. In eight small radicals in r²SCAN, each element's largest principal values were on average within 3% of those of PySCF with all electrons. In another, whose spin lies in a p orbital of O, r²SCAN's isotropic part there was 50% too large, and HSE06's 4%. At a Zn with spin in its d shell, the core's term that is left out can exceed the isotropic coupling. In six defects' cells in r²SCAN, four k-points moved the largest isotropic coupling by at most 3%, though in three the gap closed, so a larger cell, which wasn't tried, might not hold the electron so. LAK's and HSE06's values are at r²SCAN's structure, and would differ at their own. No second code has repeated a film.", "lab_check": "Against the largest principal values at ten nuclei, of interstitial Zn in ZnSe, H in CaF₂, muonium in MgO and the radicals ZnH, GaO and InO, HSE06's median miss was 5%, with eight within 30%, which passes our bars of 15% and three quarters. r²SCAN's was 5%, and LAK's 6%. But the only Ga and In among them, in GaO and InO, were 46 and 68% too small in HSE06, 30 and 44% in r²SCAN, and 10 and 12% in LAK. We found no measured coupling of a vacancy, or in a film.", "series": "Hyperfine couplings: oxygen vacancies in amorphous In–Zn oxide (In:Zn = 1:2)", "cell": {"name": "cell 6, site 130", "atoms_with_no_defect": "In24 Zn48 O84", "side_Å": 12.61, "film's_density_g/cm³": 6.17}, "charge": "+1", "metals_about_the_vacant_site_in_the_perfect_film": "Zn3", "atoms_within_4_Å_of_the_defect_or_described_below,_by_their_numbers_in_this_cell,_xyz_in_Å": "the vacant site: 0.00 0.00 0.00; Zn 49: -0.40 -0.51 1.61; Zn 63: 0.93 1.44 0.44; Zn 33: 0.47 -1.92 -0.82; O 148: -1.41 1.43 -1.45; O 94: -0.03 -2.35 0.95; O 112: 1.76 1.82 -1.29; Zn 36: -1.40 -0.14 -2.51; O 122: -2.25 -0.89 2.06; Zn 68: 0.01 2.55 -1.96; O 120: -0.16 -1.75 -2.70; O 127: 0.21 2.66 1.87; O 121: 0.66 -0.17 3.21; O 79: -2.55 -1.41 -1.55; O 91: 2.83 1.71 1.22; O 146: 2.19 -2.45 -1.43; In 22: -3.54 -1.07 0.27; Zn 26: 1.63 -2.79 2.04; Zn 41: 2.78 0.50 2.80; O 80: 3.05 -1.47 2.10; In 23: 0.58 -1.45 4.92; In 0: 3.94 1.83 -0.53", "about_this_form": ["In r²SCAN this form's highest filled level lies over the conduction edge or within 0.6 eV of it, so in a larger cell the band may take its electrons."], "electrons": "one more than O²⁻, OH⁻, H⁻ and H₂ need", "spin's_spread": {"r²SCAN": 0.068, "LAK": 0.062, "HSE06": 0.052}, "atom_with_the_most_spin_in_its_sphere": {"r²SCAN": "Zn 63", "LAK": "Zn 63", "HSE06": "Zn 63"}, "nuclei,_which_are_any_H_and_the_atoms_with_the_most_spin_or_contact_density": [{"nucleus": "⁶⁷Zn of atom 63", "neighbours": "O at 1.96, 2.01 and 2.06 Å; nearest metal Zn at 2.63 Å", "from_the_defect_Å": 1.77, "in_the_perfect_film": "O at 1.86, 2.00, 2.02 and 2.03 Å; nearest metal Zn at 2.75 Å", "moved_from_there_Å": 0.12, "spin_in_s,_p_and_d": {"r²SCAN": "0.063 0.052 0.008", "LAK": "0.066 0.056 0.006", "HSE06": "0.071 0.056 0.008"}, "isotropic_coupling_MHz": {"r²SCAN": 285, "LAK": 287, "HSE06": 310}, "principal_values_MHz": {"r²SCAN": [274, 278, 304], "LAK": [275, 278, 308], "HSE06": [299, 302, 330]}}, {"nucleus": "⁶⁷Zn of atom 49", "neighbours": "O at 1.94, 1.94 and 1.99 Å; nearest metal Zn at 2.63 Å", "from_the_defect_Å": 1.73, "in_the_perfect_film": "O at 1.90, 1.94, 1.95 and 2.09 Å; nearest metal Zn at 2.76 Å", "moved_from_there_Å": 0.18, "spin_in_s,_p_and_d": {"r²SCAN": "0.051 0.053 0.007", "LAK": "0.054 0.057 0.004", "HSE06": "0.057 0.056 0.007"}, "isotropic_coupling_MHz": {"r²SCAN": 230, "LAK": 235, "HSE06": 248}, "principal_values_MHz": {"r²SCAN": [219, 221, 250], "LAK": [223, 224, 257], "HSE06": [237, 238, 270]}}, {"nucleus": "¹⁷O of atom 94", "neighbours_(and_how_many_O_each_metal_has)": "Zn at 1.89 Å (3 O), Zn at 1.99 Å (3 O), Zn at 2.03 Å (4 O), Zn at 2.31 Å (5 O), In at 2.64 Å (6 O)", "from_the_defect_Å": 2.53, "in_the_perfect_film": "Zn at 2.01 Å (4 O), Zn at 2.06 Å (4 O), Zn at 2.09 Å (4 O), Zn at 2.19 Å (5 O), In at 2.29 Å (6 O)", "moved_from_there_Å": 0.25, "spin_in_s,_p_and_d": {"r²SCAN": "0.004 0.057 0.000", "LAK": "0.005 0.061 0.000", "HSE06": "0.005 0.057 0.000"}, "isotropic_coupling_MHz": {"r²SCAN": -39.2, "LAK": -41.0, "HSE06": -40.6}, "principal_values_MHz": {"r²SCAN": [-27.9, -28.1, -61.7], "LAK": [-29.9, -30.0, -63.0], "HSE06": [-29.0, -29.2, -63.5]}}, {"nucleus": "¹⁷O of atom 127", "neighbours_(and_how_many_O_each_metal_has)": "Zn at 1.97 Å (4 O), Zn at 2.01 Å (3 O), In at 2.21 Å (5 O), In at 2.27 Å (6 O)", "from_the_defect_Å": 3.26, "in_the_perfect_film": "Zn at 1.98 Å (4 O), Zn at 2.03 Å (4 O), In at 2.20 Å (5 O), In at 2.24 Å (6 O)", "moved_from_there_Å": 0.04, "spin_in_s,_p_and_d": {"r²SCAN": "0.006 0.042 0.000", "LAK": "0.006 0.045 0.000", "HSE06": "0.006 0.040 0.000"}, "isotropic_coupling_MHz": {"r²SCAN": -52.9, "LAK": -54.8, "HSE06": -54.9}, "principal_values_MHz": {"r²SCAN": [-44.6, -44.8, -69.3], "LAK": [-46.6, -46.8, -70.9], "HSE06": [-46.7, -47.0, -71.0]}}, {"nucleus": "¹¹⁵In of atom 23", "neighbours": "O at 2.08, 2.12, 2.14, 2.17 and 2.18 Å; nearest metal Zn at 3.05 Å", "from_the_defect_Å": 5.16, "in_the_perfect_film": "O at 2.08, 2.12, 2.13, 2.17 and 2.18 Å; nearest metal Zn at 3.07 Å", "moved_from_there_Å": 0.01, "spin_in_s,_p_and_d": {"r²SCAN": "0.003 0.003 0.001", "LAK": "0.003 0.003 0.001", "HSE06": "0.003 0.003 0.001"}, "isotropic_coupling_MHz": {"r²SCAN": 99, "LAK": 86, "HSE06": 92}, "principal_values_MHz": {"r²SCAN": [95, 96, 106], "LAK": [82, 82, 93], "HSE06": [88, 88, 100]}}, {"nucleus": "¹¹⁵In of atom 0", "neighbours": "O at 2.07, 2.13, 2.14, 2.16 and 2.31 Å; nearest metal Zn at 3.04 Å", "from_the_defect_Å": 4.37, "in_the_perfect_film": "O at 2.08, 2.13, 2.14, 2.16 and 2.25 Å; nearest metal Zn at 3.05 Å", "moved_from_there_Å": 0.05, "spin_in_s,_p_and_d": {"r²SCAN": "0.003 0.001 0.000", "LAK": "0.002 0.000 0.000", "HSE06": "0.003 0.001 0.000"}, "isotropic_coupling_MHz": {"r²SCAN": 85.5, "LAK": 58.8, "HSE06": 76.9}, "principal_values_MHz": {"r²SCAN": [84.4, 84.9, 87.3], "LAK": [57.7, 58.2, 60.4], "HSE06": [75.8, 76.2, 78.7]}}], "ESR_pattern's_standard_deviation_mT": {"whole": {"r²SCAN": 16.0, "LAK": 12.3, "HSE06": 14.1}, "without_the_nucleus_that_adds_most": {"r²SCAN": 12.3, "LAK": 8.6, "HSE06": 10.5}}, "run_times": ["r²SCAN single point with spin, and hyperfine couplings, in VASP (155 atoms): 1,298 s on 16 vCPUs (Intel Xeon).", "LAK single point with spin, and hyperfine couplings, in VASP (155 atoms): 1,459 s on 16 vCPUs (Intel Xeon).", "HSE06 single point with spin, and hyperfine couplings, in VASP (155 atoms): 4,013 s on 32 vCPUs (AMD EPYC)."]}